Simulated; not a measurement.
{"formula": "Mn2Au3", "space_group": "C2/m", "property": "altermagnetism and spin splitting", "method": {"name": "r²SCAN", "program": "dft", "known_error": "Its classing of a given order agreed with a second analysis for all 137 antiferromagnets in our tests, so it is as sure as the calculated order and structure."}, "notes": ["The values leave out spin–orbit coupling.", "The remaining notes are on the crystal's structure and ground state.", "r²SCAN can give a metal moments that are too large, or that the real one lacks, and can choose the wrong order.", "r²SCAN's large moments on Mn made several metals' volumes over 5% too large in our tests."], "caution": "The crystal's structure or ground state is in some doubt; see the notes after the results.", "structure": {"cell": {"a": 9.04, "b": 3.937, "c": 6.364, "beta": 133.37}, "sites": [["Mn", "4i", 0.4061, 0, 0.2041], ["Au", "2a", 0, 0, 0], ["Au", "4i", 0.199, 0, 0.6126]], "relaxed_in": "r²SCAN", "starting_structure": "a calculated one from the Alexandria database"}, "values": {"is_altermagnet": false, "largest_spin_moment_within_a_sphere_μB": 4.19}, "ground_state": {"method": "r²SCAN", "program": "dft", "energy_above_hull_meV_per_atom": 11, "magnetic_order": "antiferromagnetic"}, "notes_on_the_results": {"notes": ["In the calculated order, spins are opposed in all of the Mn–Mn pairs at 2.88 Å and in all at 2.92 Å. The real crystal's pattern can be another.", "It isn't an altermagnet, since an inversion takes one spin's atoms to the other's, which makes the two spins' bands the same at every k-point. None of the orders that were searched is one.", "The remaining notes are on the crystal's structure and ground state.", "The crystal lies 11 meV per atom above another structure of this formula, one from Alexandria in space group I4/mmm."]}}